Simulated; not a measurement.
{"formula": "Sr5Ti2N6", "space_group": "C2/c", "property": "band gap", "method": {"name": "HSE06, without phonons or spin–orbit coupling, but for the values that name the coupling", "program": "dft", "known_error": "In our tests on 150 semiconductors to which it gave 1 to 4 eV, HSE06 missed the measured gap by 0.3 eV on average, and was up to about 1 eV too narrow in ionic ones."}, "caution": "The crystal's structure or ground state is in some doubt; see the notes after the results.", "structure": {"cell": {"a": 10.581, "b": 6.826, "c": 13.593, "beta": 101.83}, "sites": [["Sr", "4e", 0, 0.1426, 0.25], ["Sr", "8f", 0.0402, 0.2371, 0.0012], ["Sr", "8f", 0.1559, 0.3812, 0.7213], ["Ti", "8f", 0.224, 0.3905, 0.4285], ["N", "8f", 0.0555, 0.4847, 0.3761], ["N", "8f", 0.1479, 0.0261, 0.6444], ["N", "8f", 0.2121, 0.1044, 0.4266]], "relaxed_in": "r²SCAN", "starting_structure": "a calculated one from the Materials Project"}, "values": {"band_gap_eV": 2.59, "gap_type": "direct", "valence_top_at": "Γ", "conduction_bottom_at": "Γ", "least_direct_gap_eV": 2.59, "band_gap_with_spin_orbit_eV": 2.59}, "ground_state": {"method": "r²SCAN", "program": "dft", "energy_above_hull_meV_per_atom": 35, "band_gap_eV": 2.04, "magnetic_order": "none"}, "notes_on_the_results": {"notes": ["Spin–orbit coupling doesn't change the gap in r²SCAN on this structure, and so is taken not to change HSE06's.", "The remaining notes are on the crystal's structure and ground state.", "The crystal lies 35 meV per atom above another structure of this formula, one built by analogy with a form of Ba₅Ti₂N₆, in space group P-1."]}, "run_times": {"this_property": ["HSE06 single point with band energies (26 atoms, 30 k-points, bands at 4 k-points): 33 s on 32 vCPUs (AMD EPYC).", "r²SCAN+SOC single point with band energies (26 atoms, 24 k-points, with a search for the band edges over many further k-points): 27 s on 16 vCPUs (AMD EPYC).", "Together these used 25 vCPU-minutes.", "Of these, the runs added for a study of the band edges with spin–orbit coupling (methods run: r²SCAN+SOC) used 7.2 vCPU-minutes.", "A calculation may also rest on runs that weren't added for it."]}}